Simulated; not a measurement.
{"formula": "Cs2Bi2NpS6", "space_group": "C2/m", "property": "altermagnetism and spin splitting", "method": {"name": "r²SCAN+rVV10", "program": "dft", "known_error": "Its classing of a given order agreed with a second analysis for all 137 antiferromagnets in our tests, so it is as sure as the calculated order and structure."}, "notes": ["These values belong to the calculated collinear order, which may well not be the real one, and another order would have others.", "The values leave out spin–orbit coupling.", "The remaining notes are on the crystal's structure and ground state.", "A partly filled 5f shell has several states in r²SCAN, and a calculation can end in one that is up to 0.1 eV per atom above the lowest, with another gap and another ranking of the magnetic orders.", "The moments on neptunium are the spins alone, without the orbital moment, which opposes the spin and is usually as large or larger. The real moments on neptunium, and their order, may be quite different, or they may vanish.", "r²SCAN puts the filled 5f levels of neptunium too high and the empty ones too low, so the real gap may be much wider than r²SCAN's.", "r²SCAN+rVV10 can choose the wrong magnetic order, or give one to a crystal that really has none."], "values": {"is_altermagnet": false, "largest_spin_moment_within_a_sphere_μB": 2.94}, "structure": {"cell": {"a": 7.035, "b": 12.18, "c": 8.561, "beta": 106.61}, "sites": [["Cs", "4g", 0, 0.1705, 0], ["Bi", "4h", 0, 0.3326, 0.5], ["Np", "2c", 0, 0, 0.5], ["S", "4i", 0.2555, 0, 0.3157], ["S", "8j", 0.2246, 0.1605, 0.6848]], "relaxed_in": "r²SCAN+rVV10", "starting_structure": "a calculated one from the Alexandria database"}, "ground_state": {"method": "r²SCAN+rVV10", "program": "dft", "energy_above_hull_meV_per_atom": 0, "magnetic_order": "antiferromagnetic"}, "notes_on_the_results": {"notes": ["In the calculated order, spins are opposed in 2/3 of the Np–Np pairs at 7.03 Å and in all at 8.56 Å. The real crystal's pattern can be another.", "It isn't an altermagnet, since a translation takes one spin's atoms to the other's, which makes the two spins' bands the same at every k-point. None of the orders that were searched is one.", "The remaining notes are on the crystal's structure and ground state.", "The spins lie 7.0 Å or more apart and hardly couple, so they would be paramagnetic at all but the lowest temperatures."]}}